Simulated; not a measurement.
{"formula": "BaV2TeO8", "space_group": "P2_1/c", "property": "orbital make-up of the electronic states", "method": {"name": "r²SCAN, with Löwdin's projections of the states", "program": "our DFT code", "known_error": "In our tests on 61 crystals, our DFT code and VASP agreed within 0.05 eV on a centre and 1 point on a share nine times in ten, but another choice of orbitals often changes a share by 10 to 60% of itself, and typically moves a centre by 0.1 eV, or by 0.3 for an early metal's d and 0.7 for a metal's p."}, "notes": ["Our DFT code projects the states on free atoms' orbitals, made orthogonal by Löwdin's method, and our own script averages over energy, so counts and shares are approximate.", "A shell's centre is the mean energy of the middle 80% of its filled states, over all its element's atoms, and its marks are the means around their 10% and 90% points. Its count includes its share of the bonds, so a formally empty shell has one too.", "What a shell has below the lowest energy that is counted, as in the 2s bands of N, O and F, is left out, so its count can be short.", "Energies are from the valence-band top, and states are counted down to −12 eV, or −17 for Ba 5p and Te 5s. A shell may have gaps between its marks, so its centre is a mean and needn't be a level. Weight in a distant band can pull a mark far out, and the centre too.", "The shares of the highest filled and the lowest empty state are means over any states that are degenerate with them. Those within 0.3 eV can differ, since a flatter band nearby can outweigh that state.", "The rest of the states lies in shells that aren't named, such as most elements' outer s, or in no orbital, as between the atoms. Most metals' empty p shells aren't projected on, so their neighbours' counts and shares take in part of that weight.", "The empty d shell of Ba is projected on for the shares, and not for the counts.", "The d shell of Ba is wide enough to take in part of the neighbours' states, so its weight in the filled states can be too high.", "These states are calculated without spin–orbit coupling, which would split Ba 5p and Te 5p.", "The remaining notes are on the crystal's structure and ground state.", "In our tests on thirteen oxides of pentavalent V, the gap in r²SCAN was from 13% narrower than the measured one to 30% wider, and more often wider."], "structure": {"cell": {"a": 9.675, "b": 5.625, "c": 14.302, "beta": 111.8}, "sites": [["Ba", "4e", 0.2533, 0.1867, 0.161], ["V", "4e", 0.0185, 0.1508, 0.3649], ["V", "4e", 0.494, 0.1595, 0.4124], ["Te", "4e", 0.2161, 0.6666, 0.4079], ["O", "4e", 0.0674, 0.1277, 0.2662], ["O", "4e", 0.0749, 0.6202, 0.937], ["O", "4e", 0.1043, 0.0994, 0.941], ["O", "4e", 0.1638, 0.6712, 0.1733], ["O", "4e", 0.3457, 0.6126, 0.5439], ["O", "4e", 0.3626, 0.1372, 0.8595], ["O", "4e", 0.3737, 0.543, 0.9543], ["O", "4e", 0.487, -0.0103, 0.6807]], "relaxed_in": "r²SCAN", "starting_structure": "a measured one from the Crystallography Open Database"}, "values": {"filled_shells": {"Ba 5p": {"electrons_per_atom": 5.9, "centre_eV": -10.8, "lower_mark_eV": -10.9, "upper_mark_eV": -10.1}, "V 3d": {"electrons_per_atom": 2.9, "centre_eV": -3.45, "lower_mark_eV": -5.1, "upper_mark_eV": -2.1}, "Te 5s": {"electrons_per_atom": 1.4, "centre_eV": -8.04, "lower_mark_eV": -10.4, "upper_mark_eV": -0.5}, "Te 5p": {"electrons_per_atom": 1.7, "centre_eV": -4.73, "lower_mark_eV": -6.0, "upper_mark_eV": -1.0}, "O 2p": {"electrons_per_atom": 4.9, "centre_eV": -2.68, "lower_mark_eV": -5.0, "upper_mark_eV": -1.0}}, "shares_within_0.3_eV_of_the_valence_band_top_percent": {"O 2p": 69, "Te 5s": 13, "Te 5p": 10, "V 3d": 4, "the rest": 3}, "shares_within_0.3_eV_of_the_conduction_band_bottom_percent": {"V 3d": 69, "O 2p": 22, "Te 5p": 5, "Ba 5d": 1, "the rest": 3}, "shares_of_the_highest_filled_state_percent": {"O 2p": 71, "Te 5s": 14, "Te 5p": 10, "V 3d": 2, "the rest": 3}, "shares_of_the_lowest_empty_state_percent": {"V 3d": 68, "O 2p": 20, "Te 5p": 6, "Ba 5d": 2, "the rest": 4}}, "ground_state": {"method": "r²SCAN", "program": "our DFT code", "energy_above_hull_meV_per_atom": 3, "magnetic_order": "none"}, "notes_on_the_results": {"notes": ["The highest energy at which Ba 5p holds most of the states is −10.65 eV, and the next band begins 0.50 eV above that."]}, "run_times": {"this_property": ["Our DFT code, r²SCAN single point with density of states, 2 runs (48 atoms, 45 k-points, 300-point k-mesh for the density of states): 3.2 to 4.5 min each on 16 vCPUs (AMD EPYC).", "Of these, the runs added for the analysis of the shells (methods run: r²SCAN) used 52 vCPU-minutes.", "Of these, the runs added for the analysis of the band edges (methods run: r²SCAN) used 73 vCPU-minutes.", "A calculation may also rest on runs that weren't added for it."]}}